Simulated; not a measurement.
{"formula": "Sc5GeS5", "space_group": "C2/m", "property": "electric field gradients and quadrupole couplings", "method": {"name": "r²SCAN", "program": "dft", "known_error": "In our tests on 74 crystals, 83 quadrupole couplings of various elements lay typically 10% from the measured ones, and within 25% four times in five, though small ones can be far off."}, "notes": ["The gradients are for atoms at rest. Vzz is the tensor's principal value of largest size. A coupling is the size of eQVzz/h, for the isotope's tabulated quadrupole moment Q (Stone, IAEA, INDC(NDS)-0833, 2021). A site's number counts its element's sites in the structure's order."], "caution": "Some of these results are doubtful; see the notes after them.", "values": {"sites": {"Sc1": {"Vzz_1e21_V_per_m2": -3.84, "asymmetry": 0.12, "Vzz_axis": "along b (towards a neighbouring Ge)", "isotope": "45Sc", "quadrupole_coupling_size_MHz": 20.4, "highest_NQR_line_MHz": 4.37}, "Sc2": {"Vzz_1e21_V_per_m2": -2.04, "asymmetry": 0.27, "Vzz_axis": "along its bonds to Ge and S", "isotope": "45Sc", "quadrupole_coupling_size_MHz": 10.8, "highest_NQR_line_MHz": 2.3}, "Sc3": {"Vzz_1e21_V_per_m2": -2.36, "asymmetry": 0.92, "Vzz_axis": "along its bonds to Ge and S", "isotope": "45Sc", "quadrupole_coupling_size_MHz": 12.6, "highest_NQR_line_MHz": 2.44}, "Ge": {"Vzz_1e21_V_per_m2": -1.08, "asymmetry": 0.93, "isotope": "73Ge", "quadrupole_coupling_size_MHz": 5.14, "highest_NQR_line_MHz": 0.792}, "S1": {"Vzz_1e21_V_per_m2": -3.83, "asymmetry": 0.31, "isotope": "33S", "quadrupole_coupling_size_MHz": 6.44, "highest_NQR_line_MHz": 3.27}, "S2": {"Vzz_1e21_V_per_m2": -1.93, "asymmetry": 0.02, "isotope": "33S", "quadrupole_coupling_size_MHz": 3.24, "highest_NQR_line_MHz": 1.62}, "S3": {"Vzz_1e21_V_per_m2": -2.03, "asymmetry": 0.06, "isotope": "33S", "quadrupole_coupling_size_MHz": 3.41, "highest_NQR_line_MHz": 1.71}}}, "structure": {"cell": {"a": 11.769, "b": 5.256, "c": 7.438, "beta": 108.38}, "sites": [["Sc", "2a", 0, 0, 0], ["Sc", "4i", 0.3346, 0, 0.6621], ["Sc", "4i", 0.3384, 0, 0.176], ["Ge", "2b", 0, 0.5, 0], ["S", "2d", 0, 0.5, 0.5], ["S", "4i", 0.17, 0, 0.3333], ["S", "4i", 0.1718, 0, 0.8406]], "relaxed_in": "r²SCAN", "starting_structure": "a calculated one from the Alexandria database"}, "ground_state": {"method": "r²SCAN", "program": "dft", "energy_above_hull_meV_per_atom": 6, "magnetic_order": "none"}, "notes_on_the_results": {"notes": ["At Ge, S1, S2 and S3, a coarser mesh of k-points may change the gradient by up to a quarter, or by 0.04 × 10²¹ V/m² where it is small.", "Where the asymmetry is near 1, Vzz's sign and axis say little."]}, "run_times": {"this_property": ["r²SCAN single point with electric field gradients, 2 runs (11 atoms): 9 s (450 k-points) and 14 s (972 k-points) on 16 vCPUs (AMD EPYC)."]}}